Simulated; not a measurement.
{"formula": "Sr2Pt3Ga5", "space_group": "Ibam", "property": "optical response and colour of a metal", "method": {"name": "r²SCAN", "program": "dft", "known_error": "In our tests on 21 metals, its reflectance near 633 nm missed the measured one by 4 percentage points in the median, but by 19 to 28 in copper, TiN and AuAl₂, and in an earlier test by 38 in VN."}, "notes": ["The spectrum is that of independent particles, without local fields or spin–orbit coupling. The free electrons' damping isn't calculated, but taken as 0.1 eV. The transitions between bands are smeared by 0.1 eV, and their lifetimes, which would smooth peaks and dips, are left out.", "A reflectance is a flat surface's at normal incidence, and the colour is that of its mirror reflection in daylight. They and ε are means over polarisations. The film is free-standing and has that mean ε, and the sunlight is AM1.5G. The sphere is far smaller than the wavelength, and a value for a range is a mean over photon energy.", "The lowest plasmon is taken as the first energy at which ε₁ rises through zero with an ε₂ under 2, or under 5 if that zero is sharp. The strongest peak of energy loss can lie far higher. Over 8 eV ε₁ often grazes zero, so the plasmon can be many eV wide, and another zero could have counted. Its energy hasn't been tested against measurement."], "structure": {"cell": {"a": 10.411, "b": 12.66, "c": 5.965}, "sites": [["Sr", "8j", 0.2299, 0.3663, 0], ["Pt", "4a", 0, 0, 0.25], ["Pt", "8j", 0.1034, 0.6399, 0], ["Ga", "4b", 0.5, 0, 0.25], ["Ga", "8g", 0, 0.2176, 0.25], ["Ga", "8j", 0.1578, 0.1016, 0]], "relaxed_in": "r²SCAN", "starting_structure": "a calculated one from the Alexandria database"}, "values": {"unscreened_plasma_energy_of_free_electrons_eV": 3.26, "least_unscreened_plasma_energy_over_polarisations_eV": 2.59, "polarisation_of_plasmon_and_onset": "along c", "lowest_plasmon_eV": 13.14, "interband_onset_eV": null, "reflectance_percent": {"450 nm": 46, "550 nm": 54, "633 nm": 60, "650 nm": 60}, "permittivity_at_633_nm": {"ε1": -7.1, "ε2": 16}, "interband_ε2": {"0.5 eV": 82, "0.75 eV": 49, "1 eV": 36, "1.25 eV": 29, "1.5 eV": 24, "2 eV": 15, "3 eV": 9.4, "5 eV": 7.7}, "plasmonic_quality_−ε1/ε2_at_633_nm": 0.44, "colour_CIELAB": {"L*": 79, "a*": 2, "b*": 9, "C*": 9}, "sunlight_absorbed_by_an_opaque_piece_percent": 39, "daylight_through_a_10_nm_film_percent": 34, "width_of_hyperbolic_range_eV": 0.0, "absorption_of_a_small_sphere_in_water_um2_per_um3": {"400 to 700 nm": 23, "700 to 1350 nm": 5.4}, "mean_interband_ε2_from_800_to_2500_nm": 41}, "ground_state": {"method": "r²SCAN", "program": "dft", "energy_above_hull_meV_per_atom": 0, "magnetic_order": "none"}, "notes_on_the_results": {"notes": ["The free electrons' plasma energy is 3.26 eV (2.6 along a, 3.3 along b and 3.8 along c). The plasmon is given for light polarised along c, where the crystal conducts best. That polarisation's ε₁ first rises through zero at 2.29 eV, but with an ε₂ of 12 that is too damped to count as a plasmon. The lowest zero that is sharp, or has little loss, is the plasmon at 13.14 eV.", "For light polarised along c, the ε₂ of the transitions between bands is already over 1 at 0.3 eV, the lowest energy that is looked at, so no onset is given. A clear window, in which it stays under 1 just above the plasmon, is looked for only where the plasmon lies under 5 eV.", "At 633 nm, by axis, ε is −9.9 + 18i along a, −8.1 + 15i along b and −3.2 + 15i along c. Depending on the polarisation, it reflects 65% along a, 62% along b and 54% along c, a contrast of 11 points.", "The absorption of a small sphere of it in water has no strong, clear peak between 0.5 and 5 eV, but rises to 64 μm² per μm³ by 5 eV. The sphere's plasmon needs ε₁ near −3.5 and a small ε₂.", "From 3.25 eV to 5.08 eV, ε₁ is negative for one polarisation and positive for another, and that is the widest of several such stretches. But to count as hyperbolic it has to be larger in size than ε₂ in both, and no such range is 0.05 eV wide. Within that stretch it comes nearest at 4.16 eV, where ε is 2.1 + 6.8i along a, 0.96 + 8.8i along b and −2.4 + 7.1i along c."]}, "run_times": {"this_property": ["r²SCAN single point with independent-particle optics (20 atoms, 192 k-points, 96-point k-mesh for the optics, 305 bands, k·p interpolation between the k-points): 1.8 min on 16 vCPUs (AMD EPYC)."]}}